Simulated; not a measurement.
{"material": "amorphous SiO₂/largely crystalline HfO₂ with an oxide layer of 75% Ba and 25% Sc", "family": "dipole layers between amorphous silica and largely crystalline hafnia", "design": {"dopant": "Ba", "codopant": "Sc", "share": 25}, "added_cations_1e14_per_cm2": {"Ba": 5.44, "Sc": 1.81}, "method": "Learned potentials made this structure. NEP89 quenched the two films, and PET-MAD relaxed them, and then, with every mass set to 25 u, melted the middle of the stack at 5000 K, held it at 3200 K for 4.5 ps, cooled it to 1400 K in 9 ps and then to 100 K, and relaxed it. r²SCAN at 500 eV (PAW, Γ point, dipole correction) then relaxed it for up to 12 steps, towards 0.12 eV/Å. Atoms tagged 0 stayed where the potentials put them, and those tagged 2 moved as one body. The undoped stacks' and crystalline oxides' values were calculated beforehand in the DFT code, with the same PAW files. A threshold shift is the vacuum step of a blank, which is the same stack with a layer of HfO₂, less this stack's.", "check_against_measurements": "This method missed its check: for six elements, differences between mean shifts were 0.32 V off, where 0.25 was allowed and predicting no change gives 0.44. That supports a large change's direction, and not its size. The other quantities are unchecked. No measured shift was compared for Ba. Measured with Sc alone, in other stacks: −0.05 V for a whole film of its oxide, with fixed charge taken out (Adachi et al., ECS Transactions 11(4), 157, 2007).", "limits": "There is no silicon channel, gate metal or fixed charge, and the layer was put at the interface by hand. The potentials have no explicit long-range electrostatics. PET-MAD's energies favour large dipoles more than r²SCAN's do, so it probably exaggerates differences between layers. The slab's free faces can set its gap. The melt's height is fixed by an assumed volume for each oxide, which the added thickness mostly repeats.", "note": "This is one small glass. Its step scatters from glass to glass by 0.6 to 1.2 V, depending on the layer, so only the mean of many is a prediction. A state's shares are as the DFT code divides it among the atoms, and another division would give other shares.", "zero_of_the_shifts": "The blank only adds HfO₂ to HfO₂, which should shift nothing, yet its vacuum step lies 0.26 ± 0.05 V from that of the stack with no layer, for an unknown cause. So the zero of these shifts is unsure by about that much, and those from the blank were mostly more negative than the measured ones.", "threshold_shift_of_all_cells_V": {"mean": -1.13, "standard_error": 0.088, "cells": 126, "mean_from_the_stack_with_no_layer": -0.873}, "r2SCAN": {"vacuum_step_hafnia_less_silica_eV": 0.143, "slab_gap_eV": 4.017, "highest_filled_state_shares": {"Si": 0.0, "O": 0.95, "Hf": 0.05, "Sc": 0.0, "Ba": 0.0}, "lowest_empty_state_shares": {"Si": 0.14, "O": 0.64, "Hf": 0.02, "Sc": 0.03, "Ba": 0.16}, "threshold_shift_V": -1.67, "largest_force_left_eV_per_angstrom": 0.089, "dopants": {"Ba": {"effective_coordination_number": 4.95, "oxygen_bond_angstrom": 2.658, "share_of_its_oxygens_on_Si": 0.41, "share_of_its_oxygens_on_Hf": 0.59}, "Sc": {"effective_coordination_number": 4.38, "oxygen_bond_angstrom": 2.04, "share_of_its_oxygens_on_Si": 0.62, "share_of_its_oxygens_on_Hf": 0.38}}, "Si_O_Si_bridges": 44, "oxygens_on_one_Si": 8, "O_O_bonds": 0}, "structure_from_the_learned_potentials": {"cell_angstrom": [10.5, 10.5, 29.0], "elements": "Si Si O O Si O Si O Si Si O O O O O O Si O O Si O O Si O O O O O Si O O O O Si O O Si Si O O Si O Si Si O O Si Si O O O O O O Si O O O O O O O Si O O Si O Si Si O O Si O O O Hf Hf O Hf Hf O Hf Hf O O O O O O Hf O O O O O O O O O Hf Hf O O O Hf Hf O O O Hf O O O O Hf O Hf O O Hf Hf O Hf Hf Hf Hf O O O O O Hf O Hf O O O O O Hf O O O Hf O O Sc Ba O Ba Sc Ba O O Ba Ba O O O O Ba", "tags": "10101111000111100010000110110000000110011110001110101001110001100001000111221222111212212211122122212112111212222121112212112121112222112121112211111111111111111", "positions_angstrom": [[9.706, 2.739, 11.9], [3.743, 7.962, 6.04], [10.076, 7.449, 12.929], [6.683, 7.696, 7.936], [7.388, 4.432, 12.773], [1.214, 7.767, 9.439], [4.913, 9.068, 13.331], [2.727, 5.658, 9.151], [7.82, 4.75, 7.094], [2.595, 2.684, 7.37], [5.491, 1.182, 6.207], [5.224, 0.152, 12.992], [7.298, 3.851, 14.255], [5.047, 2.604, 12.337], [6.276, 9.635, 10.009], [7.615, 5.301, 8.612], [2.109, 6.927, 8.35], [10.08, 1.79, 8.206], [6.23, 6.882, 10.304], [6.416, 6.373, 8.82], [4.412, 10.348, 8.169], [3.906, 3.559, 7.689], [4.159, 0.345, 6.632], [5.976, 8.582, 14.401], [4.974, 8.304, 11.895], [9.396, 4.462, 6.93], [3.224, 4.525, 12.622], [4.378, 0.829, 10.575], [6.806, 7.455, 6.324], [1.114, 6.364, 7.218], [6.284, 1.548, 8.703], [2.072, 2.208, 8.806], [2.573, 7.153, 5.188], [4.028, 4.717, 8.81], [5.128, 5.672, 8.157], [10.499, 3.028, 10.48], [10.072, 8.084, 9.487], [6.64, 1.864, 7.138], [7.368, 5.939, 6.068], [0.073, 3.281, 13.158], [0.042, 10.438, 11.464], [3.217, 0.624, 17.827], [8.881, 7.118, 11.94], [9.496, 8.738, 6.396], [3.752, 9.564, 5.74], [1.523, 3.654, 6.696], [4.277, 1.199, 12.152], [0.626, 1.932, 9.45], [4.469, 4.12, 10.237], [0.493, 5.216, 5.0], [8.208, 3.374, 11.827], [6.892, 3.44, 6.861], [9.5, 1.094, 11.988], [9.544, 8.254, 7.957], [1.056, 6.641, 5.626], [9.381, 6.886, 10.367], [9.826, 9.347, 10.464], [0.994, 0.65, 10.358], [3.296, 7.754, 7.605], [2.926, 1.389, 6.479], [8.011, 1.134, 6.74], [8.203, 5.828, 12.648], [4.574, 4.093, 11.86], [10.473, 7.84, 5.443], [5.292, 7.533, 5.708], [9.605, 1.288, 6.712], [10.063, 10.273, 6.33], [5.368, 0.353, 9.381], [0.107, 3.94, 5.992], [7.954, 8.522, 5.854], [10.096, 2.412, 5.604], [6.33, 8.341, 10.991], [3.355, 2.358, 19.866], [7.313, 5.927, 16.529], [1.91, 4.145, 22.182], [8.63, 0.644, 23.564], [7.043, 2.588, 18.622], [4.628, 7.65, 21.989], [3.383, 0.646, 23.574], [6.044, 2.396, 22.464], [8.754, 2.137, 19.559], [1.795, 9.457, 18.092], [2.844, 2.476, 16.82], [9.881, 4.148, 21.978], [0.633, 2.422, 20.381], [9.88, 0.647, 21.982], [4.679, 2.4, 23.94], [5.762, 9.319, 20.353], [4.629, 0.65, 21.986], [0.797, 5.896, 22.464], [5.711, 7.716, 18.311], [5.69, 4.166, 18.249], [0.568, 7.654, 18.254], [9.878, 7.648, 21.979], [1.909, 7.648, 22.184], [0.357, 4.455, 18.116], [9.927, 2.399, 23.938], [7.487, 9.397, 23.988], [7.486, 5.892, 23.993], [7.093, 9.304, 18.718], [6.044, 9.396, 22.466], [3.06, 4.272, 18.038], [0.445, 0.379, 18.112], [2.236, 2.397, 24.0], [9.91, 7.842, 19.867], [10.125, 0.698, 19.847], [3.132, 5.855, 20.133], [2.238, 9.397, 23.999], [0.697, 9.391, 20.338], [3.382, 7.647, 23.576], [7.159, 0.646, 22.172], [4.629, 4.154, 21.988], [1.909, 0.647, 22.186], [3.299, 9.408, 19.669], [0.796, 2.396, 22.468], [5.828, 2.511, 20.361], [6.898, 5.927, 18.466], [5.728, 5.934, 20.282], [9.928, 9.393, 23.938], [8.633, 7.643, 23.565], [9.942, 3.974, 19.812], [7.486, 2.394, 23.987], [4.381, 0.686, 19.76], [4.334, 7.621, 19.842], [0.795, 9.396, 22.467], [1.846, 5.871, 18.584], [7.159, 4.146, 22.174], [2.342, 4.059, 15.422], [8.207, 7.392, 18.956], [1.862, 9.335, 16.093], [7.156, 7.644, 22.18], [3.382, 4.146, 23.575], [9.928, 5.894, 23.935], [8.632, 4.144, 23.563], [0.364, 5.916, 20.271], [7.823, 2.513, 16.839], [4.679, 5.897, 23.95], [7.344, 9.552, 16.79], [2.236, 5.897, 23.995], [4.316, 4.082, 19.828], [8.733, 9.686, 19.766], [3.108, 7.404, 18.045], [4.681, 9.399, 23.945], [6.042, 5.894, 22.472], [8.141, 4.5, 19.125], [5.885, 4.932, 12.316], [1.902, 10.342, 14.363], [9.437, 4.081, 15.906], [2.847, 1.309, 12.87], [6.76, 1.279, 15.051], [2.007, 3.086, 13.799], [8.337, 7.877, 15.274], [7.685, 8.282, 11.886], [4.56, 2.347, 15.988], [1.966, 7.195, 12.302], [4.549, 9.106, 16.473], [1.721, 1.594, 15.29], [6.041, 0.691, 18.505], [3.395, 8.936, 13.859], [0.833, 9.812, 12.704], [5.061, 4.808, 15.555]]}, "structure_after_r2SCAN": {"cell_angstrom": [10.5, 10.5, 29.0], "elements": "Si Si O O Si O Si O Si Si O O O O O O Si O O Si O O Si O O O O O Si O O O O Si O O Si Si O O Si O Si Si O O Si Si O O O O O O Si O O O O O O O Si O O Si O Si Si O O Si O O O Hf Hf O Hf Hf O Hf Hf O O O O O O Hf O O O O O O O O O Hf Hf O O O Hf Hf O O O Hf O O O O Hf O Hf O O Hf Hf O Hf Hf Hf Hf O O O O O Hf O Hf O O O O O Hf O O O Hf O O Sc Ba O Ba Sc Ba O O Ba Ba O O O O Ba", "tags": "10101111000111100010000110110000000110011110001110101001110001100001000111221222111212212211122122212112111212222121112212112121112222112121112211111111111111111", "positions_angstrom": [[9.597, 2.856, 11.763], [3.743, 7.962, 6.04], [10.062, 7.499, 12.876], [6.683, 7.696, 7.936], [7.324, 4.566, 12.66], [1.215, 7.785, 9.424], [4.733, 9.024, 13.175], [2.728, 5.662, 9.144], [7.82, 4.75, 7.094], [2.595, 2.684, 7.37], [5.491, 1.182, 6.207], [5.134, 0.141, 13.082], [7.238, 4.067, 14.157], [5.034, 2.634, 12.362], [6.356, 9.662, 9.915], [7.615, 5.301, 8.612], [2.109, 6.927, 8.35], [10.08, 1.79, 8.206], [6.278, 6.915, 10.294], [6.416, 6.373, 8.82], [4.412, 10.348, 8.169], [3.906, 3.559, 7.689], [4.159, 0.345, 6.632], [5.672, 8.247, 14.191], [4.886, 8.436, 11.669], [9.396, 4.462, 6.93], [3.205, 4.594, 12.599], [4.442, 0.82, 10.597], [6.806, 7.455, 6.324], [1.114, 6.364, 7.218], [6.284, 1.548, 8.703], [2.072, 2.208, 8.806], [2.573, 7.153, 5.188], [4.028, 4.717, 8.81], [5.128, 5.672, 8.157], [10.47, 3.147, 10.383], [10.078, 8.13, 9.479], [6.64, 1.864, 7.138], [7.368, 5.939, 6.068], [-0.036, 3.338, 13.035], [-0.122, 10.562, 11.431], [3.429, 0.963, 17.516], [8.861, 7.203, 11.889], [9.496, 8.738, 6.396], [3.752, 9.564, 5.74], [1.523, 3.654, 6.696], [4.263, 1.218, 12.164], [0.616, 1.985, 9.452], [4.415, 4.066, 10.22], [0.493, 5.216, 5.0], [8.122, 3.542, 11.671], [6.892, 3.44, 6.861], [9.28, 1.233, 11.747], [9.544, 8.254, 7.957], [1.056, 6.641, 5.626], [9.361, 6.939, 10.331], [9.796, 9.411, 10.405], [0.944, 0.728, 10.399], [3.296, 7.754, 7.605], [2.926, 1.389, 6.479], [8.011, 1.134, 6.74], [8.137, 5.952, 12.574], [4.536, 4.104, 11.844], [10.473, 7.84, 5.443], [5.292, 7.533, 5.708], [9.605, 1.288, 6.712], [10.063, 10.273, 6.33], [5.384, 0.357, 9.376], [0.107, 3.94, 5.992], [7.954, 8.522, 5.854], [10.096, 2.412, 5.604], [6.334, 8.4, 10.93], [3.334, 3.032, 18.982], [7.321, 6.53, 16.297], [1.836, 4.88, 21.896], [8.556, 1.379, 23.278], [7.056, 3.327, 18.453], [4.554, 8.385, 21.702], [3.309, 1.382, 23.287], [5.97, 3.131, 22.177], [8.747, 2.875, 19.407], [1.826, 10.131, 17.972], [2.688, 3.002, 16.822], [9.806, 4.884, 21.692], [0.651, 3.192, 20.107], [9.805, 1.382, 21.696], [4.605, 3.135, 23.654], [5.759, 10.046, 20.034], [4.555, 1.385, 21.7], [0.722, 6.632, 22.178], [5.642, 8.37, 18.057], [5.674, 4.881, 17.976], [0.494, 8.358, 18.007], [9.804, 8.383, 21.692], [1.835, 8.384, 21.897], [0.301, 5.18, 17.878], [9.853, 3.134, 23.652], [7.413, 10.132, 23.701], [7.412, 6.627, 23.706], [7.042, 9.99, 18.376], [5.97, 10.132, 22.18], [3.047, 5.161, 17.679], [0.766, 1.357, 17.913], [2.162, 3.132, 23.713], [9.84, 8.579, 19.58], [10.17, 1.467, 19.548], [3.061, 6.542, 19.891], [2.163, 10.132, 23.712], [0.643, 10.13, 20.029], [3.307, 8.382, 23.289], [7.084, 1.381, 21.886], [4.555, 4.889, 21.702], [1.835, 1.382, 21.899], [3.247, 10.123, 19.611], [0.722, 3.131, 22.181], [5.638, 3.197, 20.062], [6.864, 6.626, 18.214], [5.648, 6.622, 20.002], [9.854, 10.128, 23.652], [8.558, 8.378, 23.278], [9.898, 4.715, 19.572], [7.411, 3.129, 23.701], [4.411, 1.341, 19.398], [4.28, 8.323, 19.614], [0.721, 10.131, 22.18], [1.761, 6.604, 18.348], [7.085, 4.882, 21.887], [1.787, 4.357, 15.351], [8.114, 8.108, 18.761], [1.786, 9.731, 15.982], [7.081, 8.38, 21.894], [3.307, 4.881, 23.288], [9.854, 6.629, 23.649], [8.558, 4.879, 23.277], [0.302, 6.654, 20.014], [7.838, 3.124, 16.713], [4.604, 6.632, 23.664], [7.139, 10.07, 16.407], [2.162, 6.632, 23.708], [4.248, 4.822, 19.457], [8.803, 10.47, 19.161], [3.034, 8.19, 17.916], [4.606, 10.134, 23.658], [5.968, 6.629, 22.185], [8.074, 5.216, 18.952], [5.818, 5.018, 12.192], [1.801, 10.579, 14.236], [9.481, 4.619, 15.615], [2.79, 1.378, 12.74], [6.439, 1.823, 15.178], [1.903, 3.252, 13.781], [8.228, 8.411, 14.927], [7.67, 8.386, 11.864], [4.342, 3.109, 15.879], [1.916, 7.118, 12.259], [4.424, 9.43, 16.145], [1.862, 1.834, 15.183], [6.125, 1.405, 18.227], [3.176, 8.979, 13.594], [0.486, 10.024, 12.792], [5.056, 5.437, 15.365]]}, "run_times": ["melt and quench of 2 cells with the learned potential PET-MAD, 64 runs (161 atoms): 2,143 to 4,355 s each on 4 vCPUs (AMD EPYC, Intel Xeon).", "r²SCAN relaxation, 127 runs (161 atoms): 105 to 1,159 s each on 16 vCPUs (AMD EPYC, Intel Xeon).", "HSE06 single point, 4 runs (161 atoms): 403 to 1,160 s each on 16 vCPUs (AMD EPYC, Intel Xeon)."]}